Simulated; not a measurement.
{"formula": "Y3AsP2", "space_group": "P-3m1", "property": "plasma frequency and Fermi velocity", "method": {"name": "r²SCAN", "program": "The DFT code and BoltzTraP2 26.3.1", "known_error": "In our tests on 28 metals, its plasma frequencies missed the measured ones by 13% in the median and were mostly too high, most of all in the magnets Fe and FeSn, at 1.7 and 2.6 times the measured."}, "notes": ["BoltzTraP2 interpolated the bands from 183 irreducible k-points. The sums over the Fermi surface are at 300 K, without spin–orbit coupling. The plasma frequency is Drude's, unscreened. All electrons are taken to have one mean free path λ, which isn't calculated. Correlations that make electrons heavier are left out."], "structure": {"cell": {"a": 4.051, "c": 9.931}, "sites": [["Y", "1a", 0, 0, 0], ["Y", "2d", "1/3", "2/3", 0.328], ["As", "1b", 0, 0, 0.5], ["P", "2d", "1/3", "2/3", 0.8356]], "relaxed_in": "r²SCAN", "starting_structure": "a calculated one from the Open Quantum Materials Database"}, "values": {"plasma_frequency_eV": 1.72, "rms_fermi_velocity_1e5_m_per_s": 5.85, "resistivity_times_mean_free_path_1e-16_ohm_m2": 98.7, "lowest_plasma_frequency_eV": 1.71, "highest_plasma_frequency_eV": 1.73, "resistivity_times_mean_free_path_along_best_axis_1e-16_ohm_m2": 98.1, "resistivity_times_mean_free_path_along_worst_axis_1e-16_ohm_m2": 100}, "ground_state": {"method": "r²SCAN", "program": "dft", "energy_above_hull_meV_per_atom": 3, "magnetic_order": "none"}, "notes_on_the_results": {"notes": ["The plasma frequency is 1.73 eV in the ab plane and 1.71 along c, with a root mean square of 1.72. On their own k-mesh, these sums have 0.078 states per eV and atom at the Fermi level.", "The resistivity times λ is 98.1 × 10⁻¹⁶ Ω m² in the ab plane and 100 along c, with a harmonic mean of 98.7."]}, "run_times": {"this_property": ["r²SCAN single point with band energies, 2 runs (6 atoms, 400 k-points): 8 s (bands at 183 k-points) and 10 s (bands at 69 k-points) on 4 vCPUs (AMD EPYC).", "r²SCAN single point with band energies (6 atoms, 400 k-points, bands at 320 k-points): 8 s on 16 vCPUs (AMD EPYC).", "BoltzTraP2, band interpolation and Boltzmann transport, 2 runs (6 atoms, 4 bands): 4 s (69 irreducible k-points) and 4 s (183 irreducible k-points) on 4 vCPUs (AMD EPYC).", "Together these used 3.9 vCPU-minutes."]}}